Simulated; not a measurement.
{"conductor": "RuAl (CsCl type)", "grain_boundary": "asymmetric 52.2° boundary (3 -4 0)/(2 -11 10) (Σ75)", "guest": "C", "series": ["One C atom in each repeat of the asymmetric 52.2° boundary (3 -4 0)/(2 -11 10) (Σ75) of RuAl (CsCl type)"], "method_of_the_energies": "Plane-wave PAW DFT in our DFT code, at 0 K, without vibrations or spin–orbit coupling. The periodic cell has 312 atoms, and two boundaries about 16 Å apart, which an inversion makes alike. r²SCAN relaxed its atoms (to 0.015 eV/Å, on a coarser mesh, and without the program's test for saddles) and its third vector. The energies are single points on a mesh of 16 k-points in the whole zone, in a single layer along the normal, with a Gaussian smearing of 0.15 eV extrapolated to none, and with the search for lower electronic states on. Those in PBEsol and RPBE are on r²SCAN's structures, scaled evenly to each method's own bulk volume. The plane waves fade out smoothly around 540 eV in r²SCAN, 510 eV in PBEsol and 510 eV in RPBE. The segregation energy is the cost of moving the guest to the boundary from the perfect crystal, so a negative one favours the boundary. In the perfect crystal the guest is taken as an added atom, and has the lowest of 2 forms that r²SCAN relaxed, in holes that a learned potential proposed. That cell is fixed, and has 144 sites and 70 k-points. Any of the host's formula units that are gained or lost count at the bulk's energy. The clean boundary has the same cutoffs and k-points.", "method_of_the_resistance": "Landauer transmission at zero bias between two semi-infinite perfect crystals, from plane-wave PAW DFT in our DFT code, in r²SCAN, PBEsol and LAK (the meta-GGA of Lebeda, Aschebrock and Kümmel), all on one structure. The junction's potential comes from a slab of 459 atoms, with about 15 Å or more of each crystal, k-points that span 38 Å or more, a Gaussian smearing of 0.1 eV and no search for lower electronic states. Each crystal's potential comes from a bulk run of its own. The plane waves fade out smoothly around 540 eV in r²SCAN, 510 eV in PBEsol and 570 eV in LAK. The conductance per area, G, is averaged over the electrons' energies at 300 K, with the atoms at rest, and is summed over 50 inequivalent k-points in r²SCAN, on a fixed mesh of 12×8. With G₁ and G₂ the perfect crystals' ballistic conductances, the specific resistance is 1/G − (1/G₁ + 1/G₂)/2, a formula that takes the arriving electrons' directions to be randomised. 1 fΩ m² is 10⁻¹⁵ Ω m². The junction is one boundary of the periodic cell, cut midway to the next on each side, and not relaxed again. The program's second, refined self-consistent run was left out.", "structure_found_by": "The clean boundary is the lowest that r²SCAN relaxed after a search on learned potentials. The learned potential PET-MAD relaxed one C atom in each of 222 of the boundary's holes, which gave 125 unlike sites that lie within 4 Å of its plane and beside a disturbed atom. This series takes that potential's three lowest, and others spread evenly over its ranks. This one was number 40 from the lowest, and r²SCAN relaxed it, with no annealing. The guests repeat with the cell.", "tests": "For three lone O and C atoms at such boundaries in Ru and Cu, finer meshes at the boundary changed the segregation energy by at most 0.025 eV (2.5%). A finer sum over k-points, with 15 Å of each crystal in place of 11, changed the added resistance by at most 3% of itself. Thicker grains weren't tested with a guest. Without one, grains about 1.7 times as thick changed the resistance by 7% in MoSi2, by 4% in Cu and by under 2% in seven other conductors. On 15 ordered grain boundaries in 11 conductors, 25 Å of each crystal in the slab changed the resistance by at most 0.5%. As a second code, SIESTA with TBtrans repeated 21 of our smaller general boundaries and faults in PBEsol, on the same structures and by the same formula. Of those, 9 had guests, and all were drawn at random. Our DFT code's whole resistance differed from SIESTA's by a median 0.9%, and by at most 19%.", "lab_check": "We found no usable measurement of what a known amount of an impurity adds to a boundary's resistance. On elemental metals' clean boundaries this method missed its lab check, as in earlier studies, since real polycrystals resisted up to several times as much. These energies haven't been compared with measurements.", "geometry": {"chosen": "At random, from the boundaries with unlike planes on the two sides that fit a small periodic cell, are turned by over 15° and lie over 10° from a symmetric one, leaving out those near Σ3 to Σ11. It stands for a general boundary, but isn't a draw from a real film's.", "lower grain": {"plane": "(3 -4 0)", "along_x": "[0 0 -1]"}, "upper grain": {"plane": "(2 -11 10)", "along_x": "[-1 -2 -2]"}, "disorientation_deg": 52.2, "that_smallest_equivalent_rotation's_axis_from_the_boundary's_normal_deg": 90, "sigma": 75, "largest_strain_of_either_grain_in_the_plane_percent": 0.0, "r²SCAN_lattice_constants_A": [2.983, 2.983, 2.983]}, "doubts": ["Some of these results are doubtful; see the notes after them."], "guests_per_nm2": 0.75, "segregation_energy_eV": {"r²SCAN": -0.22, "PBEsol": -0.14, "RPBE": -0.18}, "resistance": {"r²SCAN": {"specific_resistance_fOhm_m2": 1.6, "conductance_per_fOhm_m2": 0.4285, "perfect_crystal's_ballistic_conductance_per_fOhm_m2": {"lower grain": 1.36, "upper grain": 1.36}, "percent_of_channels_reflected": {"lower grain": 68.4, "upper grain": 68.5}, "percent_that_must_reflect_for_want_of_a_channel_at_the_same_wavevector_of_this_cell": {"lower grain": 4.0, "upper grain": 4.0}, "change_in_the_resistance_on_every_other_k_point_percent": -0.6}, "PBEsol": {"specific_resistance_fOhm_m2": 1.5, "conductance_per_fOhm_m2": 0.4485, "perfect_crystal's_ballistic_conductance_per_fOhm_m2": {"lower grain": 1.36, "upper grain": 1.37}, "percent_of_channels_reflected": {"lower grain": 67.1, "upper grain": 67.2}, "percent_that_must_reflect_for_want_of_a_channel_at_the_same_wavevector_of_this_cell": {"lower grain": 4.0, "upper grain": 4.0}, "change_in_the_resistance_on_every_other_k_point_percent": -0.5}, "LAK": {"specific_resistance_fOhm_m2": 1.72, "conductance_per_fOhm_m2": 0.4066, "perfect_crystal's_ballistic_conductance_per_fOhm_m2": {"lower grain": 1.35, "upper grain": 1.36}, "percent_of_channels_reflected": {"lower grain": 69.9, "upper grain": 70.1}, "percent_that_must_reflect_for_want_of_a_channel_at_the_same_wavevector_of_this_cell": {"lower grain": 4.0, "upper grain": 4.0}, "change_in_the_resistance_on_every_other_k_point_percent": 0.5}}, "its_range_across_methods_as_percent_of_their_mean": 14.1, "resistivity_that_one_such_boundary_across_a_line_every_10_nm_would_add_uOhm_cm": {"r²SCAN": 16.0, "PBEsol": 15.0, "LAK": 17.2}, "the_clean_boundary": {"r²SCAN_energy_J_m2": 1.7, "specific_resistance_fOhm_m2": {"r²SCAN": 1.34, "PBEsol": 1.28, "LAK": 1.41}}, "added_resistance": {"fOhm_m2": {"r²SCAN": 0.258, "PBEsol": 0.217, "LAK": 0.309}, "as_percent_of_the_clean": {"r²SCAN": 19.3, "PBEsol": 17.0, "LAK": 21.8}, "agreement": "Every method has the resistance rise.", "fOhm_m2_on_every_other_k_point": {"r²SCAN": 0.258, "PBEsol": 0.217, "LAK": 0.316}}, "the_boundary": {"about": "In r²SCAN, against the perfect crystal with as many atoms. An atom is disturbed if its dozen or so nearest neighbours lie, as a root mean square, over 0.26 Å from their places on either side, where one of the wrong element counts as missing. Those counts, the distances and the holes are of the host's atoms alone. A guest's neighbours reach to 1.25 times its shortest bond to another element, allowing for the atoms' sizes.", "guests": [{"height_over_the_boundary's_plane_A": 0.7, "neighbours_A": [["Ru", 1.92], ["Ru", 1.92], ["Ru", 2.03], ["Ru", 2.07]], "Voronoi_volume_A3": 9.8, "Bader_charge_e": -0.95}], "the_guest_in_the_bulk": {"sort": "an added atom", "neighbours_A": [["Al", 1.93], ["Al", 1.93], ["Ru", 2.02], ["Ru", 2.02], ["Ru", 2.02], ["Ru", 2.02]], "Voronoi_volume_A3": 7.9, "Bader_charge_e": -1.61}, "farthest_that_a_host_atom_moved_A": 1.99, "with_the_guests": {"repeat's_area_A2": 133.5, "excess_volume_A3_per_A2": 0.37, "disturbed_atoms_per_nm2": 37.5, "thickness_of_their_layer_A": 6.3, "change_in_pairs_within_2.78_A_per_nm2": {"Al–Al": 10.5, "Al–Ru": -36.0, "Ru–Ru": 8.2}, "shortest_distances_A": {"Al–Al": {"here": 2.56, "in_the_bulk": 2.98}, "Al–Ru": {"here": 2.37, "in_the_bulk": 2.58}, "Ru–Ru": {"here": 2.38, "in_the_bulk": 2.98}}, "roomiest_hole's_distance_to_its_atoms_A": {"here": 2.16, "in_the_bulk": 1.67}}, "clean": {"repeat's_area_A2": 133.5, "excess_volume_A3_per_A2": 0.36, "disturbed_atoms_per_nm2": 35.2, "thickness_of_their_layer_A": 5.2, "change_in_pairs_within_2.78_A_per_nm2": {"Al–Al": 6.7, "Al–Ru": -33.0, "Ru–Ru": 10.5}, "shortest_distances_A": {"Al–Al": {"here": 2.46, "in_the_bulk": 2.98}, "Al–Ru": {"here": 2.38, "in_the_bulk": 2.58}, "Ru–Ru": {"here": 2.37, "in_the_bulk": 2.98}}, "roomiest_hole's_distance_to_its_atoms_A": {"here": 2.21, "in_the_bulk": 1.67}}}, "structure": {"repeat_in_the_plane_A": [[8.9491, 0.0, 0.0], [-2.983, 14.9152, 0.0]], "lower_crystal": {"fills_the_heights_below_A": -0.149, "vectors_A": [[-2.983, 0.0, 0.0], [0.0, -14.9152, 0.0], [0.0, -4.1763, 0.5966]], "atoms_A": [["Ru", 4.475, 7.458, 0.0], ["Al", 2.983, 9.546, -0.298]]}, "atoms_between_A": [["Ru", 4.478, 7.457, -0.001], ["Ru", -1.492, 7.458, 0.0], ["Ru", 1.488, 7.458, 0.001], ["Al", 5.968, 5.367, 0.272], ["Al", 0.002, 5.37, 0.28], ["Al", 2.978, 5.375, 0.288], ["Ru", 7.456, 3.287, 0.618], ["Ru", 4.465, 3.29, 0.627], ["Ru", 1.495, 3.292, 0.632], ["Al", 2.975, 1.198, 0.922], ["Al", 0.003, 1.203, 0.926], ["Al", 5.96, 1.207, 0.925], ["Ru", -1.497, 14.015, 1.164], ["Ru", 4.468, 14.024, 1.168], ["Ru", 1.498, 14.018, 1.168], ["Al", 5.941, 11.922, 1.432], ["Al", 0.021, 11.924, 1.45], ["Al", 2.991, 11.924, 1.452], ["Ru", 1.502, 9.837, 1.809], ["Ru", -1.487, 9.843, 1.812], ["Ru", 4.474, 9.836, 1.812], ["Al", 2.985, 7.749, 2.1], ["Al", 5.98, 7.759, 2.103], ["Al", 0.005, 7.756, 2.106], ["Ru", 4.494, 5.662, 2.36], ["Ru", 7.455, 5.658, 2.367], ["Ru", 1.486, 5.664, 2.379], ["Al", 5.966, 3.573, 2.716], ["Al", -0.009, 3.583, 2.726], ["Al", 2.976, 3.593, 2.736], ["Ru", 7.453, 1.498, 3.017], ["Ru", 4.45, 1.497, 3.019], ["Ru", 1.485, 1.507, 3.027], ["Al", -0.001, 14.317, 3.224], ["Al", 5.94, 14.32, 3.244], ["Al", 2.98, 14.327, 3.265], ["Ru", -1.521, 12.215, 3.476], ["Ru", 1.521, 12.224, 3.538], ["Ru", 4.474, 12.218, 3.541], ["Al", 0.038, 10.143, 3.916], ["Al", 5.977, 10.136, 3.925], ["Al", 2.968, 10.141, 3.932], ["Ru", 4.49, 8.063, 4.183], ["Ru", -1.466, 8.067, 4.212], ["Ru", 1.502, 8.068, 4.214], ["Al", 3.016, 5.955, 4.396], ["Al", -0.039, 5.953, 4.428], ["Al", 6.01, 5.967, 4.446], ["Ru", 4.48, 3.897, 4.815], ["Ru", 7.441, 3.862, 4.832], ["Ru", 1.471, 3.891, 4.844], ["Al", 5.924, 1.8, 5.092], ["Al", 2.987, 1.861, 5.156], ["Al", -0.044, 1.844, 5.161], ["Ru", -1.51, 14.696, 5.294], ["Ru", 1.455, 14.618, 5.351], ["Ru", 4.457, 14.626, 5.368], ["Al", -0.079, 12.541, 5.38], ["Al", 5.995, 12.522, 5.552], ["Al", 3.06, 12.536, 5.61], ["Ru", 4.461, 10.443, 6.006], ["Ru", -1.424, 10.454, 6.011], ["Ru", 1.517, 10.534, 6.188], ["Al", 3.02, 8.361, 6.278], ["Al", 6.011, 8.367, 6.289], ["Al", 0.046, 8.39, 6.334], ["Ru", 1.515, 6.225, 6.433], ["Ru", 4.511, 6.258, 6.493], ["Ru", 7.513, 6.245, 6.613], ["Al", 5.965, 4.21, 6.874], ["Al", 2.986, 4.13, 6.895], ["Al", -0.073, 4.141, 6.949], ["Al", -0.018, 0.078, 7.26], ["Al", 2.918, 0.174, 7.318], ["Al", 2.883, 14.862, 7.323], ["Ru", 7.294, 2.091, 7.386], ["Ru", 4.483, 2.183, 7.389], ["Ru", 1.395, 2.173, 7.436], ["Ru", 1.271, 12.754, 7.48], ["Ru", -1.318, 12.871, 7.57], ["Ru", 4.711, 12.752, 7.842], ["Al", 5.943, 10.509, 7.936], ["Al", 3.101, 10.712, 8.281], ["Al", 3.012, 6.365, 8.374], ["Al", 6.023, 6.653, 8.457], ["Al", 0.177, 6.541, 8.462], ["Ru", 1.62, 8.606, 8.474], ["Al", 0.065, 10.697, 8.476], ["Ru", 4.486, 8.566, 8.494], ["Ru", -1.368, 8.663, 8.563], ["Ru", 2.491, 13.199, 9.478], ["Ru", 4.353, 0.947, 9.58], ["Ru", -2.675, 14.462, 9.596], ["Ru", 8.363, 2.484, 9.602], ["Al", -0.116, 13.812, 9.646], ["Ru", -1.97, 11.847, 9.648], ["C", 4.51, 13.372, 9.65], ["Ru", 3.321, 3.846, 9.657], ["Al", 6.862, 0.532, 9.713], ["Al", 5.815, 3.16, 9.841], ["Al", 1.867, 1.726, 9.87], ["Ru", 7.357, 5.27, 10.017], ["Al", 0.872, 4.467, 10.212], ["Ru", 2.09, 6.663, 10.536], ["Al", 4.633, 5.91, 10.56], ["Ru", 5.059, 10.693, 10.655], ["Ru", 6.067, 8.018, 10.675], ["Ru", 1.147, 9.44, 10.782], ["Al", -0.381, 7.405, 10.808], ["Al", 3.573, 8.658, 10.854], ["Al", -1.284, 9.959, 11.087], ["Ru", 0.28, 12.069, 11.279], ["Al", 2.711, 11.471, 11.332], ["Ru", 4.339, 13.56, 11.553], ["Al", -2.112, 13.061, 11.701], ["Al", 1.789, 14.273, 11.704], ["Ru", 2.324, 0.129, 11.735], ["Al", -0.177, 0.838, 11.802], ["Ru", 6.276, 1.488, 11.852], ["Al", 3.808, 2.196, 11.863], ["Al", 7.76, 3.569, 12.06], ["Ru", 1.311, 2.872, 12.063], ["Ru", 5.27, 4.215, 12.19], ["Al", 2.773, 4.918, 12.357], ["Ru", 0.261, 5.629, 12.492], ["Al", 6.701, 6.296, 12.508], ["Ru", 4.186, 7.025, 12.735], ["Al", 1.677, 7.753, 12.833], ["Al", 5.644, 9.159, 12.938], ["Ru", -0.818, 8.414, 12.988], ["Ru", 3.182, 9.789, 13.073], ["Al", 0.731, 10.502, 13.253], ["Ru", -1.753, 11.192, 13.272], ["Al", 4.735, 11.844, 13.378], ["Ru", 2.28, 12.604, 13.528], ["Al", -0.197, 13.294, 13.616], ["Ru", -2.735, 14.036, 13.787], ["Al", 3.736, 14.753, 13.822], ["Ru", 4.256, 0.51, 13.887], ["Al", 1.766, 1.194, 14.019], ["Ru", 8.244, 1.91, 14.037], ["Al", 5.754, 2.578, 14.158], ["Ru", 3.269, 3.256, 14.226], ["Al", 0.777, 3.97, 14.397], ["Ru", 7.222, 4.657, 14.431], ["Al", 4.739, 5.319, 14.559], ["Ru", 2.243, 6.048, 14.688], ["Al", -0.246, 6.707, 14.829], ["Ru", 6.194, 7.433, 14.836], ["Al", 3.698, 8.143, 15.032], ["Ru", 1.211, 8.816, 15.109], ["Al", -1.276, 9.528, 15.244], ["Ru", 5.195, 10.198, 15.267], ["Al", 2.725, 10.89, 15.397], ["Ru", 0.239, 11.598, 15.488], ["Al", -2.228, 12.248, 15.561], ["Ru", 4.231, 13.003, 15.665], ["Al", 1.743, 13.701, 15.781]], "upper_crystal": {"fills_the_heights_above_A": 15.831, "vectors_A": [[-8.9491, 0.0, 0.0], [2.983, -14.9152, 0.0], [3.9774, 1.3921, 0.1989]], "atoms_A": [["Ru", 7.212, -1.91, 15.682], ["Al", 4.726, -1.214, 15.781]]}}, "notes_on_the_results": {"doubts": ["The host has changed its form, which the added resistance includes. With the guests taken out again, r²SCAN relaxes it to 0.73 eV a repeat above the clean form, where it has 1.61 fΩ m² against the clean form's 1.34."]}, "run_times": ["relaxations of the guest in the boundary's holes, on the learned potential PET-MAD (312 atoms): 1,331 s on 32 vCPUs (AMD EPYC).", "r²SCAN relaxation of the boundary with its guest, in our DFT code (312 atoms): 43 s on one H100.", "r²SCAN single points of the grains' perfect crystals, in our DFT code, 2 runs (2 atoms): 7 to 11 s each on one H200.", "r²SCAN relaxation of the clean boundary, in our DFT code (310 atoms): 16 s on one H200.", "relaxations of the guest in the perfect crystal's holes, on the learned potential PET-MAD (145 atoms): 98 s on 32 vCPUs (AMD EPYC).", "r²SCAN relaxation of the guest in the perfect crystal, in our DFT code, 2 runs (145 atoms): 13 to 14 s each on one H200.", "r²SCAN single point of the perfect supercell, in our DFT code, 2 runs (144 atoms): 10 to 57 s each on one H200.", "r²SCAN single point of the guest in the perfect crystal, in our DFT code (145 atoms): 65 s on one H200.", "PBEsol relaxation of the bulk, in our DFT code (2 atoms): 6 s on 16 vCPUs (AMD EPYC).", "PBEsol single point of the guest in the perfect crystal, in our DFT code (145 atoms): 35 s on one H200.", "PBEsol single point of the perfect supercell, in our DFT code (144 atoms): 30 s on one H200.", "RPBE relaxation of the bulk, in our DFT code (2 atoms): 6 s on 16 vCPUs (AMD EPYC).", "RPBE single point of the guest in the perfect crystal, in our DFT code (145 atoms): 37 s on one H200.", "RPBE single point of the perfect supercell, in our DFT code (144 atoms): 30 s on one H200.", "r²SCAN single point of the bicrystal with its guests, in our DFT code (312 atoms): 204 s on one H100.", "PBEsol single point of the bicrystal with its guests, in our DFT code (312 atoms): 87 s on one H100.", "PBEsol single points of the grains' perfect crystals, in our DFT code (2 atoms): 10 s on one H200.", "RPBE single point of the bicrystal with its guests, in our DFT code (312 atoms): 87 s on one H100.", "RPBE single points of the grains' perfect crystals, in our DFT code (2 atoms): 10 s on one H200.", "r²SCAN single point of the bicrystal, in our DFT code (310 atoms): 264 s on one H100.", "PBEsol single point of the bicrystal, in our DFT code (310 atoms): 63 s on one H200.", "RPBE single point of the bicrystal, in our DFT code (310 atoms): 69 s on one H200.", "r²SCAN transmission in our DFT code, 2 runs (458 to 459 atoms): 797 to 805 s each on one H100.", "PBEsol transmission in our DFT code (459 atoms): 721 s on one H100.", "LAK transmission in our DFT code (459 atoms): 915 s on one H100.", "r²SCAN transmission in our DFT code (458 atoms): 410 s on one H200.", "PBEsol transmission in our DFT code (458 atoms): 364 s on one H200.", "LAK transmission in our DFT code (458 atoms): 441 s on one H200.", "r²SCAN relaxation of the boundary with its guests taken out again, in our DFT code (310 atoms): 19 s on one H100."]}